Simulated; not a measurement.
{"fragment": "CH3CO", "formula": "C2H3O", "face": "IrSi(011)", "about": "Part of a network of reactions for the thermal atomic layer deposition of IrSi on itself. The slab was cut from the crystal at rev-vdW-DF2's lattice (a = 5.556, b = 3.295, c = 6.265 Å), and is 7.4 Å thick, with its lowest 50% of atoms held and Si outermost. In rev-vdW-DF2 it had the lowest surface energy, by only 1 to 3%, of 38 endings of 9 low-index faces that aren't polar, each in its smallest cell, at chemical potentials midway between those of the film's equilibria with its two neighbouring solids. In rev-vdW-DF2's tests of this slab with Cl, CO and an adatom, a finer k-mesh than the energies' moved an energy of adsorption by up to 0.03 eV (1.6%), and more held layers by 0.07 eV (4.1%), where the percentages are of those energies' mean size.", "method": "Plane-wave PAW DFT. rev-vdW-DF2 made the structures and vibrations, from starts that learned potentials proposed, and r²SCAN+rVV10, optB88-vdW and RPBE are single points on those structures. optB88-vdW is close kin to rev-vdW-DF2, so their agreement shows little, and RPBE has no dispersion, so it binds large fragments too weakly. A star marks what is adsorbed. Each fragment is alone in its cell on a clean face, where a film that grows is crowded and rough. Energies are electronic, with no zero-point energy unless they say so. The slab is Ir48Si48, with its lowest 48 atoms held, in a cell of 1.57 nm² by 22.5 Å, with a dipole correction. Its k-mesh is 2×2 shifted for structures and 2×2 shifted for energies, which are extrapolated from a Gaussian smearing of 0.2 eV. Each energy had a search for lower electronic states. rev-vdW-DF2's also tested for a magnet, and the other methods have spin only where it found one. Free molecules and solids were relaxed in rev-vdW-DF2 too, in cells and meshes of their own, and each method has one cutoff for them and the slab. Atoms count as bonded within 1.22 times the sum of their covalent radii plus 0.1 Å, and hollows of different stacking aren't told apart. Wavenumbers are with the slab held still, so by the reduced mass the stretch of a bond to one of its atoms is too low, by up to about half where that atom is much the lighter.", "search": "The learned potential PET-MAD relaxed 112 starts, which were made by docking it at random sites. It then tried 64 changes to the lowest. Another learned potential relaxed 144 more starts. DFT relaxed 2 of the proposed structures.", "known_errors": ["Against 9 binding energies of H, O and small molecules on Ru, Rh and Ir, derived from measurements, the mean absolute error was 0.33 eV (29% of the mean size) in rev-vdW-DF2, 0.49 (43%) in r²SCAN+rVV10, 0.33 (29%) in optB88-vdW and 0.29 (25%) in RPBE. In rev-vdW-DF2, all of them were too strong. RPBE's error is mostly that of NH₃ and two alkanes, which it binds too weakly or not at all. In rev-vdW-DF2, 7 differences between them of over 0.2 eV (0.61 on average) were 25% off, and 100% had the right sign. So rev-vdW-DF2 missed our pass mark (0.2 eV and 25%, with differences under 50% off and 85% right in sign). Trends between faces are barely tested. No measured case had a halogen, a precursor or a large ligand, or was on Mo or a compound.", "A random 75 early fragments were searched again, about three times as hard and from another seed. In rev-vdW-DF2 that found a state over 0.1 eV lower (3% of a mean formation energy) in 6 of them, by at most 0.8 eV. The larger ones among them had had about 50 to 65 starts on PET-MAD, where later ones have 112."], "first_starts_that_became_something_else_on_PET-MAD": {"CH2CO* + H*": 1}, "formation_energy_eV": {"reaction": "2 CH4(g) + H2O(g) → CH3CO* + 3.5 H2(g)", "rev-vdW-DF2": 1.14, "r²SCAN+rVV10": 1.19, "optB88-vdW": 1.12, "RPBE": 2.05, "range": "0.93 eV, 68% of their mean size (0.07 eV without RPBE)", "signs": "agree"}, "in_rev-vdW-DF2": {"bonded": "C to 1 Ir and 1 Si; O to 1 Si", "bonds_to_the_slab_Å": {"C5–Ir(s)": [1.97], "C5–Si(s)": [2.38], "O6–Si(s)": [1.8]}, "own_bonds_Å": {"C1–H2": 1.1, "C1–H3": 1.1, "C1–H4": 1.09, "C1–C5": 1.49, "C5–O6": 1.31}, "bader_charge_e": -0.57, "bader_charges_e": {"C1": 0.02, "H2": 0.05, "H3": 0.05, "H4": 0.04, "C5": 0.56, "O6": -1.28}, "work_function_eV": {"clean": 4.95, "with_it": 4.68}, "d_band_centre_of_the_bonded_atoms_when_clean_eV": -2.08, "largest_move_of_a_slab_atom_Å": 0.24, "poses_and_their_eV_above_it_on_the_structures_mesh": [["C to 1 Ir and 1 Si; O to 1 Si", 0.0], ["C to 1 Ir and 1 Si; O to 1 Si", 0.13]], "structure_Å": "C1 0.00 0.00 2.39; H2 -0.50 0.52 3.23; H3 0.35 -0.97 2.79; H4 0.86 0.58 2.04; C5 -1.00 -0.24 1.31; O6 -2.10 -0.83 1.71; Ir(s) -0.91 0.27 -0.59; Si(s) -2.94 -0.93 0.12"}, "run_times": ["a search for a fragment's poses with the learned potential PET-MAD (102 atoms): 451 s on 16 vCPUs (AMD EPYC).", "relaxations with a learned potential, and not DFT (102 atoms): 21 s on one shared H100.", "rev-vdW-DF2 relaxation of a slab, 3 runs (96 to 102 atoms): 55 to 266 s each on 16 vCPUs (AMD EPYC, Intel Xeon).", "rev-vdW-DF2 single point on a slab, with a search for lower electronic states, 3 runs (96 to 102 atoms): 24 to 417 s each on 16 vCPUs (AMD EPYC, Intel Xeon).", "r²SCAN+rVV10 single point on a slab, with a search for lower electronic states, 2 runs (96 to 102 atoms): 126 to 291 s each on 16 vCPUs (AMD EPYC, Intel Xeon).", "optB88-vdW single point on a slab, with a search for lower electronic states, 2 runs (96 to 102 atoms): 24 to 34 s each on 16 vCPUs (AMD EPYC).", "RPBE single point on a slab, with a search for lower electronic states, 2 runs (96 to 102 atoms): 22 to 32 s each on 16 vCPUs (AMD EPYC).", "rev-vdW-DF2 force constants of an adsorbate by finite differences in the DFT code (102 atoms): 2,022 s on 16 vCPUs (Intel Xeon)."]}